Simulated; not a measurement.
{"formula": "RbAgPuSe2S", "space_group": "P2_1/m", "property": "electric field gradients and quadrupole couplings", "method": {"name": "r²SCAN+rVV10", "program": "dft", "known_error": "In our tests on 74 crystals, none a known magnet or with a U, 83 quadrupole couplings lay typically 10% from the measured ones, but small ones can be far off, and in four salts with nearly degenerate d orbitals Fe's Mössbauer splittings were mostly 1.6 to 3 times too large."}, "notes": ["The gradients are for atoms at rest. Vzz is the tensor's principal value of largest size. A coupling is the size of eQVzz/h, for the isotope's tabulated quadrupole moment Q (Stone, IAEA, INDC(NDS)-0833, 2021). A site's number counts its element's sites in the structure's order.", "Spin–orbit coupling is left out, which can move the gradients at and beside Pu. In our tests it moved some heavy elements' by next to nothing, and Bi's in Bi₂Se₃ by over half.", "The gradients are those of the magnetic state, whose order, uneven filling of the orbitals or slight distortion can give a site a gradient or an asymmetry that the structure's symmetry forbids. Where it makes a site's atoms differ, the largest is given. An NQR line leaves out the hyperfine field of that order, which would split it.", "The remaining notes are on the crystal's structure and ground state.", "A partly filled 5f shell has several states in r²SCAN, and a calculation can end in one that is up to 0.1 eV per atom above the lowest, with another gap and another ranking of the magnetic orders.", "r²SCAN puts the filled 5f levels of plutonium too high and the empty ones too low, which can close a gap.", "The ground state's band edges weren't searched for again with spin–orbit coupling, so its gap with that may be too wide. The ground state's two gaps alone don't show whether spin–orbit coupling has inverted the bands.", "r²SCAN+rVV10 can give a metal moments that are too large, or that the real one lacks, and can choose the wrong order."], "caution": "Some of these results are doubtful; see the notes after them.", "structure": {"cell": {"a": 8.557, "b": 4.203, "c": 9.859, "beta": 108.19}, "sites": [["Rb", "2e", 0.2629, 0.25, 0.234], ["Ag", "2e", 0.4242, 0.25, 0.9031], ["Pu", "2e", 0.8225, 0.25, 0.3515], ["Se", "2e", 0.3916, 0.25, 0.6283], ["Se", "2e", 0.7532, 0.25, 0.0555], ["S", "2e", 0.9673, 0.25, 0.6393]], "relaxed_in": "r²SCAN+rVV10", "starting_structure": "a calculated one from the Open Quantum Materials Database"}, "values": {"sites": {"Rb": {"Vzz_1e21_V_per_m2": -1.31, "asymmetry": 0.5, "Vzz_axis": "at 43° to its shortest bond (to S)", "isotope": "87Rb", "quadrupole_coupling_size_MHz": 4.23, "highest_NQR_line_MHz": 2.2}, "Ag": {"Vzz_1e21_V_per_m2": 0.61, "asymmetry": 0.37}, "Pu": {"Vzz_1e21_V_per_m2": null}, "Se1": {"Vzz_1e21_V_per_m2": 9.82, "asymmetry": 0.16}, "Se2": {"Vzz_1e21_V_per_m2": -12.9, "asymmetry": 0.3}, "S": {"Vzz_1e21_V_per_m2": -1.41, "asymmetry": 0.14, "isotope": "33S", "quadrupole_coupling_size_MHz": 2.37, "highest_NQR_line_MHz": 1.19}}}, "ground_state": {"method": "r²SCAN+rVV10", "program": "dft", "energy_above_hull_meV_per_atom": 17, "magnetic_order": "antiferromagnetic", "kind_of_order_is_decided_in_this_method": false}, "notes_on_the_results": {"notes": ["In 10²¹ V/m², Vzz comes out as +19.9 (asymmetry 0.70) at Pu. That isn't given as a value, since the f shell may be partly filled, and this calculation can't be relied on for which of its orbitals are filled.", "At Ag, Se1, Se2 and S, a coarser mesh of k-points may change the gradient by up to a quarter, or by 0.04 × 10²¹ V/m² where it is small.", "The remaining notes are on the crystal's structure and ground state.", "The ground state's moments on plutonium are the spins alone, without the orbital moments that spin–orbit coupling brings. The real moments on plutonium, and their order, may be quite different, or they may vanish.", "The magnetic order is undecided, since the lowest states are too close to rank with confidence."]}, "run_times": {"this_property": ["r²SCAN+rVV10 single point with electric field gradients, 2 runs (24 atoms, spin-polarised): 4.0 min (140 k-points) and 12 min (300 k-points) on 16 vCPUs."]}}